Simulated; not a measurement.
{"formula": "La4Al2O9", "space_group": "P2_1/c", "property": "lattice thermal conductivity", "of": {"temperature_K": 600}, "method": {"name": "the phonons' Boltzmann equation with three-phonon, four-phonon and isotope scattering, and wave-like tunnelling between branches, on forces from r²SCAN", "program": "The DFT code, phono3py 4.13 and FourPhonon 1.3, with our own scripts for the force constants", "known_error": "In our test of r²SCAN near 300 K on 7 crystals with such strongly damped phonons, it was typically a factor of 1.4 from the measured value, and mostly too low."}, "notes": ["The crystal is taken as perfectly ordered, and any mixing of its elements on one kind of site, as in a solid solution, would usually lower the conductivity, and greatly if their masses differ widely.", "The conductivity is a mean over directions, for the perfect lattice as it is at 0 K, whether or not that survives to this temperature.", "The force constants were fitted to the forces in 70 randomly displaced supercells, with Born charges found by perturbation theory with r²SCAN.", "The strongest bonds set the cubic forces' share, which says little of a loosely held atom.", "The carriers' medians are weighted by the heat that each mode carries, and that of the free path needn't be the product of the other two. These medians follow whichever modes still carry the heat, so more scattering can raise them.", "Branches are counted from the lowest at each wavevector.", "The phonons' mesh has 45 wavevectors, and a listed mode's share of the heat is that of all its equivalent wavevectors together. The modes nearest Γ also stand for the longer waves that the mesh misses, so their shares, and those of the lowest frequencies, depend on the mesh. The four-phonon rates are sampled at random, so the lifetime and share of a mode that is scattered mostly that way can be far off.", "Tunnelling between branches is in the conductivity, and is left out of the shares of the heat and of the medians.", "An element's sites are numbered in the order in which the structure lists them.", "Wavevectors q are in the reciprocal axes of the conventional cell.", "The remaining notes are on the crystal's structure and ground state.", "The gap in r²SCAN is typically 20 to 30% too narrow, by our tests."], "caution": "Some of these results are doubtful; see the notes after them.", "values": {"conductivity_W_per_m_K": 1.4, "conductivity_by_axis_W_per_m_K": {"a": 1.6, "b": 1.3, "c": 1.4}, "isotopically_pure_conductivity_W_per_m_K": 1.4, "conductivity_in_100_nm_grains_W_per_m_K": 1.3, "conductivity_by_axis_within_one_100_nm_grain_W_per_m_K": {"a": 1.4, "b": 1.2, "c": 1.2}, "frequency_below_which_heat_is_carried_in_100_nm_grains_cm-1": {"50%": 46, "90%": 335}, "percent_of_heat_by_the_lowest_three_branches_in_100_nm_grains": 72, "lattice_thermal_diffusivity_mm2_per_s": 0.59, "isochoric_heat_capacity_MJ_per_m3_K": 2.43, "heat_carriers": {"median_free_path_nm": 16, "median_speed_km_per_s": 2.8, "median_lifetime_ps": 5.2, "percent_of_heat_capacity_that_carries_half_the_heat": 0.29}, "frequency_below_which_heat_is_carried_cm-1": {"50%": 42, "90%": 230}, "percent_of_heat_by_frequency_cm-1": {"0 to 50": 60, "50 to 100": 24, "100 to 150": 4, "150 to 200": 2, "200 to 250": 1, "250 to 300": 1, "300 to 350": 1, "350 to 400": 2, "400 to 450": 2, "over 450": 4}, "percent_of_heat_by_branch": {"1": 33, "2": 33, "3": 12, "4": 3, "5": 1, "6": 0, "7 to 180": 19}, "modes_that_carry_the_most_heat": [{"branch": 1, "at": "q = (1/5, 0, 0)", "equivalent_wavevectors": 2, "frequency_cm-1": 27, "speed_km_per_s": 3.0, "lifetime_ps": 23, "percent_of_heat": 8.8}, {"branch": 1, "at": "q = (0, 0, 1/3)", "equivalent_wavevectors": 2, "frequency_cm-1": 31, "speed_km_per_s": 2.8, "lifetime_ps": 18, "percent_of_heat": 7.3}, {"branch": 2, "at": "q = (0, 0, 1/3)", "equivalent_wavevectors": 2, "frequency_cm-1": 34, "speed_km_per_s": 3.1, "lifetime_ps": 11, "percent_of_heat": 5.5}, {"branch": 2, "at": "q = (1/5, 0, 0)", "equivalent_wavevectors": 2, "frequency_cm-1": 30, "speed_km_per_s": 3.3, "lifetime_ps": 11, "percent_of_heat": 4.9}, {"branch": 2, "at": "q = (0, 1/3, 0)", "equivalent_wavevectors": 2, "frequency_cm-1": 34, "speed_km_per_s": 3.2, "lifetime_ps": 8.5, "percent_of_heat": 4.9}, {"branch": 2, "at": "q = (1/5, 1/3, 0)", "equivalent_wavevectors": 4, "frequency_cm-1": 42, "speed_km_per_s": 2.9, "lifetime_ps": 6.9, "percent_of_heat": 4.8}, {"branch": 1, "at": "q = (0, 1/3, 0)", "equivalent_wavevectors": 2, "frequency_cm-1": 33, "speed_km_per_s": 3.1, "lifetime_ps": 8.2, "percent_of_heat": 4.5}, {"branch": 3, "at": "q = (1/5, 0, 0)", "equivalent_wavevectors": 2, "frequency_cm-1": 53, "speed_km_per_s": 5.4, "lifetime_ps": 3.1, "percent_of_heat": 3.7}], "heat_capacity_weighted_anharmonic_linewidth_percent_of_frequency": 7.0, "cubic_forces_at_classical_thermal_displacements_percent_of_harmonic": 21, "four_phonon_percent_of_heat_carrying_phonons_scattering": 16, "tunnelling_percent_of_conductivity": 49}, "structure": {"cell": {"a": 7.946, "b": 11.087, "c": 11.449, "beta": 109.82}, "sites": [["La", "4e", 0.0246, 0.0943, 0.2922], ["La", "4e", 0.1667, 0.6256, 0.5737], ["La", "4e", 0.3369, 0.1262, 0.9173], ["La", "4e", 0.4721, 0.5811, 0.188], ["Al", "4e", 0.1503, 0.1937, 0.6229], ["Al", "4e", 0.2721, 0.6957, 0.8689], ["O", "4e", 0.0633, 0.7392, 0.8778], ["O", "4e", 0.0703, 0.0079, 0.8981], ["O", "4e", 0.1374, 0.2284, 0.4708], ["O", "4e", 0.2029, 0.0445, 0.6748], ["O", "4e", 0.2694, 0.7172, 0.2388], ["O", "4e", 0.281, 0.2156, 0.2471], ["O", "4e", 0.279, 0.5443, 0.8268], ["O", "4e", 0.4146, 0.7336, 0.0172], ["O", "4e", 0.4252, 0, 0.1064]], "relaxed_in": "r²SCAN", "starting_structure": "a calculated one from the Materials Project"}, "ground_state": {"method": "r²SCAN", "program": "dft", "energy_above_hull_meV_per_atom": 12, "magnetic_order": "none"}, "notes_on_the_results": {"notes": ["The conductivity would be 13% higher without four-phonon scattering, and unchanged in the relaxation-time approximation.", "Our own correction for the longest sound waves, which phono3py's mesh samples poorly, gives 14% of the conductivity.", "The grains' walls are taken to scatter every phonon. The conductivity in grains includes 0.71 W/(m K) of tunnelling, which was calculated again with the walls' scattering added to the modes' widths. The values by axis within one grain include tunnelling.", "Tunnelling isn't calculated again for the mean values without four-phonon scattering and with one isotope of each element, but is held at 0.71 W/(m K).", "By the fitted force constants, the lowest optical mode at Γ is 72 cm⁻¹, moving the atoms mostly along a, with 92% of its kinetic energy on La (53% on La2 and 29% on La3); and the lowest mode of the waves that double the cell, at q = (0, 0, 1/2), is 45 cm⁻¹, moving the atoms mostly along a, with 81% of its kinetic energy on La (23% on La2 and 20% on La1) and 14% on O. A mode can be low because its atoms are heavy, so these shares needn't show which atom is held most loosely.", "At 600 K its phonons are strongly damped. Heat then also shifts their frequencies, which is left out, and can change the value by a third or more.", "A separate calculation of its harmonic spectrum, by frozen waves, found no imaginary mode at its own wavevectors."]}, "run_times": {"this_property": ["Drawing of randomly displaced supercells: 10 s on 4 vCPUs (AMD EPYC).", "r²SCAN single point, 74 runs: from 31 s (180 atoms, 2 k-points) to 9.5 min (300 atoms, 4 k-points) on 16 vCPUs, summing to 2.1 h.", "r²SCAN DFPT permittivity and Born charges with their ground state (60 atoms, 12 k-points, further k-points of its own for the field's response): 65 s on 16 vCPUs (AMD EPYC).", "phono3py and FourPhonon, phonon Boltzmann transport with three-phonon scattering and randomly sampled four-phonon processes, after a fit of force constants to given forces (60 atoms, 45 three-phonon q-points): 23 min on 32 vCPUs (AMD EPYC).", "Together these used 46 vCPU-hours."]}}